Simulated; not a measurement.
{"fragment": "MoI4", "formula": "MoI4", "covered_by": "H*, 9 in the cell, or 7.3 a nm²", "face": "tetragonal MoSi₂(112)", "about": "Part of a network of reactions for the thermal atomic layer deposition of MoSi2 on itself. The slab was cut from the crystal at rev-vdW-DF2's lattice (a = 3.215, c = 7.867 Å), and is 8.3 Å thick, with its lowest 57% of atoms held and Si outermost. In rev-vdW-DF2 it had the lowest surface energy of 19 endings of 9 low-index faces that aren't polar, each in its smallest cell, at chemical potentials midway between those of the film's equilibria with its two neighbouring solids. In rev-vdW-DF2's tests of this slab with Cl, CO and an adatom, a finer k-mesh than the energies' moved an energy of adsorption by up to 0.02 eV (1.8%), a wider cell (where the site was the same) by 0.03 eV (2.3%), and more held layers by 0.09 eV (7.4%), where the percentages are of those energies' mean size. Its outer atoms shift off their symmetric places, in patterns that lie within 0.02 eV a cell of one another. The film is taken to be this form of the crystal, though it may grow in another, or be amorphous.", "method": "Plane-wave PAW DFT in our DFT code. rev-vdW-DF2 made the structures and vibrations, from starts that learned potentials proposed, and r²SCAN+rVV10, optB88-vdW and RPBE are single points on those structures. optB88-vdW is close kin to rev-vdW-DF2, so their agreement shows little. RPBE has no dispersion, so it binds large fragments too weakly, to the slab and to each other. A star marks what is adsorbed. Energies are electronic, with no zero-point energy unless they say so. PET-MAD ran with D3 dispersion. The slab is Mo24Si60, with its lowest 48 atoms held, in a cell of 1.24 nm² by 27.5 Å, with a dipole correction. Its k-mesh is 2×2 shifted for structures and 3×3 for energies, which are extrapolated from a Gaussian smearing of 0.2 eV. Each energy had a search for lower electronic states. rev-vdW-DF2's also tested for a magnet, and the other methods have spin only where it found one. In a bond or a structure the slab's atoms are marked (s) and the layer's (l), and z is from the slab's highest atom under the layer alone. Atoms count as bonded within 1.22 times the sum of their covalent radii plus 0.1 Å, and hollows of different stacking aren't told apart. Wavenumbers are with the slab held still, so by the reduced mass the stretch of a bond to one of its atoms is too low, by up to about half where that atom is much the lighter. The layer is held still too, so the stretch of a heavy atom's bond to one of its light atoms can be several times too low. The layer's copies are spectators, and whatever the equation names is added to them. Every structure has that same count, which stay whole on the slab but are arranged anew, and its energy is taken against the layer alone, as its own search arranged it, which needn't be the lowest way. What is added can squeeze the spectators into the rest of a small cell, which can cost more than on a wide face at this coverage. Only a metal atom that is added, bare or in a complex, may bond to spectators, and not if one of its ligands is their like. Any other bond to one counts as another species, and so as another step. Whether such a layer would form, or last at a process's temperature, isn't tested here.", "the_layer_alone_in_rev-vdW-DF2": {"copies_by_their_bonds": {"H to 1 Si": 6, "H to 1 Mo and 1 Si": 3}}, "known_errors": ["Against 9 binding energies of H, O and small molecules on Ru, Rh and Ir, derived from measurements, the mean absolute error was 0.33 eV (29% of the mean size) in rev-vdW-DF2, 0.49 (43%) in r²SCAN+rVV10, 0.33 (29%) in optB88-vdW and 0.29 (25%) in RPBE. In rev-vdW-DF2, all of them were too strong. RPBE's error is mostly that of NH₃ and two alkanes, which it binds too weakly or not at all. In rev-vdW-DF2, 7 differences between them of over 0.2 eV (0.61 on average) were 25% off, and 100% had the right sign. So rev-vdW-DF2 missed our pass mark (0.2 eV and 25%, with differences under 50% off and 85% right in sign). Trends between faces are barely tested. No measured case had a halogen, a precursor or a large ligand, or was on Mo or a compound.", "In all 26 whole reactions that were checked against tabulated enthalpies (of metal halides, carbonyls and RuO₄), all four methods put the way from the gaseous precursor to the film too far uphill, by a mean 1.6 to 1.9 eV a molecule (47% to 57% of the mean size). Their spread doesn't show this error, and how it's shared among the steps is unknown.", "That check is of clean faces. Among spectators only two values were checked, water's binding among O on Ru and CO's barrier to burning among O on Rh (with 0.44 of a layer, against the measured 0.5), and the mean absolute error was 0.18 eV (20% of the mean size) in rev-vdW-DF2, 0.33 (37%) in r²SCAN+rVV10, 0.18 (21%) in optB88-vdW and 0.27 (30%) in RPBE. These are too few for a pass.", "A lower arrangement may exist. A fragment that is no step's reactant has seldom had such a start.", "Of 161 random states and tops on covered faces, a search twice as long from another seed found one lower by over 0.1 eV for 29 (18%), by 1.12 eV at most, and only a higher one for 25. It found one for 1 of the 2 that had none.", "In 14 random cases with no spin in the narrower cells, VASP's r²SCAN+rVV10 gave the saddles' heights over their two ends within 0.008 eV of this program's on average (1.0% of their mean size), and 0.04 eV at worst."], "search": "The learned potential PET-MAD relaxed 56 starts, and then 32 changes to the lowest. The starts brought the free molecule down onto the layer or into a hole in it, or took its poses from the clean face, so a lower form may lie behind a barrier. Some were set aside, as it broke up (6 starts). Another learned potential relaxed the lowest again. DFT relaxed 6 of the proposed structures.", "reaction": "MoI4(g) → MoI4*", "its_energy_eV": {"covered": {"rev-vdW-DF2": -2.15, "r²SCAN+rVV10": -2.04, "optB88-vdW": -1.96, "RPBE": 0.04, "range": "2.19 eV, 142% of their mean size (0.19 eV without RPBE)", "signs": "differ, but only by RPBE's"}, "clean": {"rev-vdW-DF2": -3.43, "r²SCAN+rVV10": -3.49, "optB88-vdW": -3.39, "RPBE": -1.66}}, "rise_from_the_clean_face_eV": {"rev-vdW-DF2": 1.29, "r²SCAN+rVV10": 1.44, "optB88-vdW": 1.43, "RPBE": 1.7, "range": "0.41 eV, 28% of their mean size (0.15 eV without RPBE)", "signs": "agree"}, "entrance": "PET-MAD pressed the molecule through the layer onto the slab and lifted it off in several ways, and DFT relaxed only the highest point of the lowest one or two, with the height of its centre held and springs that keep its bonds from stretching far, which can raise it. A point whose layer then moved by over 0.8 Å is passed over, so the easiest way in may be lower. It lay 4.4 Å from the slab, and at -0.38 eV against the free molecule in rev-vdW-DF2. So no clear barrier over the gas was seen, but the potential may hide one further in. The layer moved by up to 0.3 Å in that relaxation, so a point further in may lie higher.", "in_rev-vdW-DF2": {"bonded": "Mo to 1 Mo and 2 Si; I to 1 Si (×3)", "bonded_on_the_clean_face": "Mo to 1 Mo and 2 Si; I to 1 Si (×4)", "bonds_to_the_slab_Å": {"Mo1–Si(s)": [2.39, 2.5], "Mo1–Mo(s)": [3.27], "I2–Si(s)": [2.64], "I3–Si(s)": [2.95], "I5–Si(s)": [2.69]}, "own_bonds_Å": {"Mo1–I2": 2.94, "Mo1–I3": 2.82, "Mo1–I4": 2.71, "Mo1–I5": 2.88}, "bader_charge_e": -0.74, "bader_charges_e": {"Mo1": 0.62, "I2": -0.33, "I3": -0.35, "I4": -0.33, "I5": -0.35}, "work_function_eV": {"the_layer_alone": 4.85, "with_it": 4.94}, "moment_of_the_cell_μB": 0.59, "to_the_nearest_spectators_Å": ["I4–H(l) 2.79", "I2–H(l) 3.09", "I3–H(l) 3.16"], "structure_Å": "Mo1 0.00 0.00 1.62; I2 -1.31 2.51 2.41; I3 1.20 -2.48 2.21; I4 2.00 1.15 3.05; I5 -2.37 -1.47 2.35; Mo(s) -0.09 -1.40 -1.33; Si(s) -1.02 0.84 -0.49; Si(s) 1.68 0.16 -0.07; Si(s) -1.45 3.20 -0.13; Si(s) 2.22 -2.26 -0.55; Si(s) -2.01 -2.49 -0.11; H(l) 2.78 1.66 0.42; H(l) -0.72 4.77 0.39; H(l) -0.13 -4.57 0.25"}, "doubts": ["Some of these results are doubtful; see the notes after them."], "notes_on_the_results": {"doubts": ["MoI4*, with the layer, moves an atom of the slab by about 0.92 Å, so it doesn't simply lie on the face as that was cut.", "On PET-MAD 6 of 56 starts of MoI4* broke up, so it may split where it reaches the slab, as most of those starts put it in a ready hole in the layer. Its state is only the lowest that stayed whole.", "In rev-vdW-DF2 2 of 5 starts of MoI4* on the clean face didn't stay as they were. The lowest of those became MoI2* + 2 I*, 1.99 eV below the given state, which may be short-lived.", "On PET-MAD 25 of 112 starts of MoI4* on the clean face broke up, so it may split as it lands. Its state is only the lowest that stayed whole."]}, "run_times": ["a search for a fragment's layers with the learned potential PET-MAD (113 atoms): 2,880 s on 16 vCPUs (AMD EPYC).", "anneals by molecular dynamics, and relaxations with a learned potential, and not DFT (93 atoms): 134 s on one shared H100.", "relaxations with a learned potential, and not DFT, 2 runs (93 to 98 atoms): 2 s each on one shared H100.", "rev-vdW-DF2 relaxation of a slab in our DFT code, 11 runs (93 to 98 atoms): 46 to 717 s each on 16 vCPUs (AMD EPYC, Intel Xeon).", "rev-vdW-DF2 single point on a slab in our DFT code, with a search for lower electronic states, 7 runs (93 to 98 atoms): 30 to 325 s each on 16 vCPUs (AMD EPYC, Intel Xeon).", "a search for a fragment's poses with the learned potential PET-MAD (89 atoms): 1,385 s on 16 vCPUs (AMD EPYC).", "a search for a fragment's poses among spectators with the learned potential PET-MAD (98 atoms): 730 s on 16 vCPUs (Intel Xeon).", "r²SCAN+rVV10 single point on a slab in our DFT code, with a search for lower electronic states, 4 runs (93 to 98 atoms): 132 to 1,248 s each on 16 vCPUs (AMD EPYC, Intel Xeon).", "optB88-vdW single point on a slab in our DFT code, with a search for lower electronic states, 4 runs (93 to 98 atoms): 60 to 703 s each on 16 vCPUs (AMD EPYC, Intel Xeon).", "RPBE single point on a slab in our DFT code, with a search for lower electronic states, 4 runs (93 to 98 atoms): 61 to 519 s each on 16 vCPUs (Intel Xeon).", "rev-vdW-DF2 force constants of an adsorbate by finite differences in our DFT code (98 atoms): 1,037 s on 16 vCPUs (Intel Xeon).", "rev-vdW-DF2 relaxation with a molecule's height held in our DFT code, with the learned potential PET-MAD choosing the steps, 2 runs (98 atoms): 258 to 418 s each on 16 vCPUs (AMD EPYC, Intel Xeon)."]}